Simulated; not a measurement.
{"formula": "Cr2SiO4", "space_group": "Fddd", "property": "relaxed structure and ground state", "method": {"name": "BEEF-vdW", "program": "VASP 6.6.1", "in_general": "The crystal is relaxed with density functional theory in VASP, a plane-wave PAW code, using BEEF-vdW, a nonlocal van der Waals functional that was trained on molecules, solids and surfaces, with spin. DFT starts from a learned potential's guess (PET-MAD or PET-OMat) where that lies near the starting structure, and from the starting structure too where the guess goes far. A few collinear magnetic orders are tried wherever a moment survives, and the relaxation keeps the starting symmetry unless such an order lowers it. All this is at 0 K, for perfectly ordered crystals, without zero-point energy, spin–orbit coupling or a Hubbard U. VASP gives the energies, forces and stresses, and our own optimiser moves the atoms and the cell, with the stress corrected for the finite cutoff."}, "structure": {"origin_choice": 2, "cell": {"a": 5.749, "b": 9.936, "c": 11.201}, "sites": [["Cr", "16f", 0.125, 0.4929, 0.125], ["Si", "8a", 0.125, 0.125, 0.125], ["O", "32h", 0.045, 0.2729, 0.4508]], "relaxed_in": "BEEF-vdW", "starting_structure": "a measured one from the Crystallography Open Database", "before_relaxation": {"space_group": "Fddd", "origin_choice": 2, "cell": {"a": 5.701, "b": 9.585, "c": 11.165}, "sites": [["Cr", "16f", 0.125, 0.4815, 0.125], ["Si", "8a", 0.125, 0.125, 0.125], ["O", "32h", 0.0434, 0.2696, 0.4516]]}}, "values": {"volume_Å3_per_atom": 11.43, "density_g_per_cm3": 4.07, "formation_energy_eV_per_atom": -2.032, "band_gap_eV": 1.74, "least_direct_gap_eV": 1.78, "magnetic_order": "antiferromagnetic", "net_spin_moment_μB_per_formula_unit": 0.0, "largest_atomic_spin_moment_μB": 2.86}, "measured": ["Measured at an unlisted temperature: a = 5.701 Å, b = 9.585 Å and c = 11.165 Å (Miletich et al., Physics and Chemistry of Minerals, 1999; COD 9006641). The relaxed volume is 4.9% larger. In the measured cell, the relaxed fractional coordinates put every atom within 0.11 Å of its measured place."], "notes_on_the_results": {"notes": ["Relaxed Cr₂SiO₄: space group Fddd, 14 atoms in the primitive cell, 11.43 Å³ per atom, 4.07 g/cm³", "Neighbours: Cr has 4 O (2 at 2.01 and 2 at 2.10 Å) and 1 Cr at 2.62 Å [CrO₄, with angles of 80, 101, 164 and 171°]. Si has 4 O at 1.64 Å [SiO₄ tetrahedron, angles 104 to 118°]. O has 1 Si at 1.64 Å and 2 Cr at 2.01 and 2.10 Å. The shortest Cr–Si distance is 3.16 Å.", "Formation energy: −2.032 eV per atom, from antiferromagnetic bcc Cr (space group Im-3m), Si (space group Fd-3m) and O₂ molecules.", "Magnetism: antiferromagnetic, with no net moment. Spins are opposed in all of the Cr–Cr pairs at 2.62 Å and in all at 3.15 Å. The spins form alternating (011) layers, 1.8 to 2.0 Å apart. The moments within atomic spheres, whose radii are about 0.4 of each atom's shortest bond and so grow with it, are Cr ±2.86 μB.", "This is the lowest state found from 20 collinear starts. On one structure close to the final one, rougher runs with fewer k-points give the states these energies in meV per Cr, by the share of Cr–Cr pairs that are opposed: this order (all at 2.62 Å and all at 3.15 Å), −410; all at 2.62 Å and 3/4 at 3.15 Å, −404; all at 2.62 Å and 1/4 at 3.15 Å, −395; all at 2.62 Å and half at 3.15 Å, −395; parallel, 0. With each relaxed and with the full k-points, this state lies 220 meV per Cr below parallel spins. The list leaves out further states, from −395 up. In the list, the state at 0 is a metal.", "Band gap (BEEF-vdW): 1.74 eV, indirect, from Γ to the zone-boundary point k = (0.5, 0.5, 0.5). The least direct gap is 1.78 eV, at Γ. Here k is in the reciprocal axes of the conventional cell."]}, "run_times": {"this_calculation": ["VASP, BEEF-vdW single point, 15 runs (14 atoms, spin-polarised): from 58 s (4×4×4 k-mesh, light settings) to 6.3 min (192 k-points) on 16 vCPUs, summing to 40 min.", "VASP, BEEF-vdW single point, 13 runs (28 atoms, spin-polarised): from 2.8 min (48 k-points, light settings) to 22 min (96 k-points) on 32 vCPUs, summing to 88 min.", "The learned potential PET-OMat, finite-difference Hessian to precondition DFT's relaxation, 7 runs: from 9 s (14 atoms) to 16 s (28 atoms) on 4 vCPUs, summing to 97 s.", "VASP, BEEF-vdW relaxation, 3 runs (14 atoms, spin-polarised): from 5.1 min (32 k-points, 3 steps) to 6.4 min (4×4×4 k-mesh, 4 steps) on 16 vCPUs, summing to 17 min.", "VASP, BEEF-vdW relaxation, 4 runs (28 atoms, spin-polarised): from 10 min (16 k-points, 6 steps) to 27 min (18 k-points, 8 steps) on 32 vCPUs, summing to 87 min.", "VASP, BEEF-vdW single point with band energies (14 atoms, 192 k-points, bands at 125 k-points, spin-polarised): 8.0 min on 16 vCPUs (Intel Xeon).", "Together these used 111 vCPU-hours."]}}